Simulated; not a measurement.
{"formula": "FeRhAl2", "space_group": "P4/mmm", "property": "altermagnetism and spin splitting", "method": {"name": "r²SCAN", "program": "dft", "known_error": "Its classing of a given order agreed with a second analysis for all 137 antiferromagnets in our tests, so it is as sure as the calculated order and structure."}, "notes": ["The remaining notes are on the crystal's structure and ground state.", "r²SCAN puts the magnetic metals Cr, Fe and Co too low in energy beside many of their compounds, so one that has been made can seem unstable, most of all where that element is among its competing phases.", "r²SCAN can give a metal moments that are too large, or that the real one lacks, and can choose the wrong order."], "structure": {"cell": {"a": 4.255, "c": 2.85}, "sites": [["Fe", "1a", 0, 0, 0], ["Rh", "1c", 0.5, 0.5, 0], ["Al", "2e", 0, 0.5, 0.5]], "relaxed_in": "r²SCAN", "starting_structure": "a calculated one from the Open Quantum Materials Database"}, "values": {"is_altermagnet": false, "largest_spin_moment_within_a_sphere_μB": 2.2}, "ground_state": {"method": "r²SCAN", "program": "dft", "energy_above_hull_meV_per_atom": 45, "magnetic_order": "antiferromagnetic"}, "notes_on_the_results": {"notes": ["In the calculated order, spins are parallel out to 2.85 Å, and opposed in all of the Fe–Fe pairs at 4.25 Å and in all at 5.12 Å. The real crystal's pattern can be another.", "It isn't an altermagnet, since a translation takes one spin's atoms to the other's, which makes the two spins' bands the same at every k-point. None of the orders that were searched is one.", "The remaining notes are on the crystal's structure and ground state.", "Another structure of this formula, one from the Materials Project in space group I4/mmm, lies 14 meV per atom below the crystal."]}}